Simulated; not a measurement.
{"material": "amorphous SiO₂/largely crystalline HfO₂ with an oxide layer of 75% Lu and 25% Sn", "family": "dipole layers between amorphous silica and largely crystalline hafnia", "design": {"dopant": "Sn", "codopant": "Lu", "share": 75}, "added_cations_1e14_per_cm2": {"Lu": 5.44, "Sn": 1.81}, "method": "Learned potentials made this structure. NEP89 quenched the two films, and PET-MAD relaxed them, and then, with every mass set to 25 u, melted the middle of the stack at 5000 K, held it at 3200 K for 4.5 ps, cooled it to 1400 K in 9 ps and then to 100 K, and relaxed it. r²SCAN at 500 eV (PAW, Γ point, dipole correction) then relaxed it for up to 12 steps, towards 0.12 eV/Å. Atoms tagged 0 stayed where the potentials put them, and those tagged 2 moved as one body. The undoped stacks' and crystalline oxides' values were calculated beforehand in the DFT code, with the same PAW files. A threshold shift is the vacuum step of a blank, which is the same stack with a layer of HfO₂, less this stack's.", "check_against_measurements": "This method missed its check: for six elements, differences between mean shifts were 0.32 V off, where 0.25 was allowed and predicting no change gives 0.44. That supports a large change's direction, and not its size. The other quantities are unchecked. No measured shift was compared for Lu. No measured shift was compared for Sn.", "limits": "There is no silicon channel, gate metal or fixed charge, and the layer was put at the interface by hand. The potentials have no explicit long-range electrostatics. PET-MAD's energies favour large dipoles more than r²SCAN's do, so it probably exaggerates differences between layers. The slab's free faces can set its gap. The melt's height is fixed by an assumed volume for each oxide, which the added thickness mostly repeats.", "note": "This is one small glass. Its step scatters from glass to glass by 0.6 to 1.2 V, depending on the layer, so only the mean of many is a prediction. A state's shares are as the DFT code divides it among the atoms, and another division would give other shares.", "zero_of_the_shifts": "The blank only adds HfO₂ to HfO₂, which should shift nothing, yet its vacuum step lies 0.26 ± 0.05 V from that of the stack with no layer, for an unknown cause. So the zero of these shifts is unsure by about that much, and those from the blank were mostly more negative than the measured ones.", "threshold_shift_of_all_cells_V": {"mean": -0.332, "standard_error": 0.072, "cells": 120, "mean_from_the_stack_with_no_layer": -0.061}, "r2SCAN": {"vacuum_step_hafnia_less_silica_eV": -0.871, "slab_gap_eV": 1.787, "highest_filled_state_shares": {"O": 0.94, "Si": 0.0, "Hf": 0.04, "Sn": 0.0, "Lu": 0.01}, "lowest_empty_state_shares": {"O": 0.52, "Si": 0.03, "Hf": 0.0, "Sn": 0.43, "Lu": 0.02}, "threshold_shift_V": -1.056, "largest_force_left_eV_per_angstrom": 0.827, "dopants": {"Lu": {"effective_coordination_number": 5.41, "oxygen_bond_angstrom": 2.22, "share_of_its_oxygens_on_Si": 0.5, "share_of_its_oxygens_on_Hf": 0.46}, "Sn": {"effective_coordination_number": 4.23, "oxygen_bond_angstrom": 2.024, "share_of_its_oxygens_on_Si": 0.38, "share_of_its_oxygens_on_Hf": 0.38}}, "Si_O_Si_bridges": 41, "oxygens_on_one_Si": 14, "O_O_bonds": 0}, "structure_from_the_learned_potentials": {"cell_angstrom": [10.5, 10.5, 29.0], "elements": "O O O O Si O O Si Si Si O O Si O O O O Si Si O O O O O Si Si O Si O O O O O Si Si Si O Si Si Si Si O O O O O O Si O O O O O O O O O O Si Si Si O O Si O O Si O O O Si O O O O O Hf O O Hf O O O O Hf O O O O O O O Hf O Hf O Hf O O Hf O O Hf Hf Hf Hf O Hf Hf O O Hf O O Hf O O O O O O Hf Hf O Hf O O O O O Hf Hf Hf O O Hf O Hf O O Hf O O O O O Sn Lu Lu O O O O O O Lu Lu O O O O Lu Sn O Lu", "tags": "101101000001100010010001011001010111111110001101100101011110111010010001211112222122122111112211122211121112211212122121211121121212222212211222111111111111111111111", "positions_angstrom": [[2.439, 6.652, 10.159], [8.428, 9.501, 7.347], [1.27, 2.663, 9.496], [0.897, 0.627, 16.393], [6.46, 1.243, 5.87], [2.973, 0.392, 15.145], [7.334, 5.438, 5.588], [0.918, 10.482, 6.385], [5.293, 10.36, 8.115], [8.407, 6.592, 6.046], [3.147, 2.494, 5.954], [5.052, 8.954, 17.269], [8.76, 9.778, 10.372], [2.041, 4.934, 5.924], [6.105, 4.55, 7.837], [6.341, 0.931, 7.463], [5.749, 1.196, 11.684], [0.314, 2.493, 8.197], [7.405, 8.448, 8.042], [1.991, 9.236, 10.123], [0.814, 1.424, 7.107], [8.409, 8.034, 5.215], [5.873, 8.886, 7.654], [4.962, 5.294, 10.033], [0.693, 5.272, 6.792], [5.175, 10.116, 11.459], [5.512, 3.786, 12.034], [3.574, 0.929, 5.999], [9.287, 2.164, 8.59], [4.992, 2.714, 9.637], [3.861, 0.274, 7.474], [1.766, 7.6, 12.403], [2.281, 0.068, 5.487], [0.696, 9.101, 9.164], [2.584, 8.012, 11.036], [2.206, 1.56, 16.059], [4.02, 5.797, 12.639], [0.968, 6.293, 9.597], [8.693, 2.187, 10.131], [4.309, 0.76, 14.171], [0.858, 6.976, 13.618], [7.872, 6.982, 7.538], [10.147, 10.115, 5.436], [5.003, 0.852, 5.201], [6.296, 9.162, 12.188], [0.052, 7.655, 9.628], [0.218, 3.897, 7.456], [5.922, 2.608, 10.986], [1.795, 3.545, 12.053], [9.927, 5.966, 6.02], [1.153, 6.205, 8.019], [6.39, 6.401, 12.126], [7.592, 0.254, 5.21], [4.1, 8.44, 11.309], [3.555, 4.084, 7.964], [8.084, 0.731, 10.487], [5.149, 10.255, 9.749], [7.385, 3.085, 10.414], [0.774, 3.481, 10.853], [6.264, 4.364, 6.206], [5.25, 5.357, 11.656], [10.09, 10.184, 9.541], [0.349, 5.008, 10.325], [4.898, 4.13, 8.878], [9.846, 2.716, 11.155], [6.743, 2.852, 5.756], [3.355, 4.049, 6.339], [9.568, 5.301, 16.12], [0.94, 9.397, 7.589], [4.732, 4.597, 5.65], [8.635, 9.6, 5.738], [7.752, 8.692, 9.621], [4.539, 9.563, 21.984], [7.96, 2.283, 18.123], [6.011, 0.287, 19.371], [8.25, 8.926, 14.486], [9.95, 7.458, 18.706], [7.308, 0.817, 23.744], [2.01, 9.562, 21.778], [0.768, 2.564, 23.366], [7.308, 7.82, 23.755], [6.058, 8.162, 19.712], [7.308, 4.312, 23.75], [4.865, 4.318, 23.792], [8.421, 4.244, 17.564], [4.864, 7.812, 23.795], [4.543, 2.566, 21.979], [8.483, 7.7, 20.198], [0.518, 5.699, 18.46], [8.188, 6.266, 18.132], [3.048, 4.379, 20.22], [2.543, 9.616, 18.266], [6.013, 2.564, 23.373], [9.786, 9.563, 21.987], [4.455, 9.397, 19.145], [6.691, 4.054, 16.674], [6.81, 2.247, 19.684], [4.866, 0.816, 23.795], [7.259, 6.072, 21.795], [6.012, 9.563, 23.376], [6.172, 7.642, 15.181], [4.213, 5.138, 15.685], [4.548, 7.038, 16.412], [0.763, 6.064, 23.369], [2.786, 2.525, 19.273], [1.352, 9.946, 19.765], [1.025, 1.428, 19.227], [3.425, 7.814, 22.264], [6.007, 6.065, 23.376], [0.029, 8.122, 16.982], [9.943, 9.687, 19.059], [8.672, 7.816, 22.277], [3.204, 1.931, 17.306], [7.258, 9.565, 21.791], [6.826, 6.291, 19.596], [4.542, 6.066, 21.976], [10.12, 4.318, 23.797], [4.164, 2.343, 14.061], [2.061, 7.817, 23.742], [7.82, 9.038, 17.646], [9.788, 6.068, 21.983], [2.367, 6.188, 19.297], [7.666, 9.558, 19.579], [4.98, 2.877, 18.996], [3.428, 4.315, 22.261], [2.812, 7.078, 17.492], [1.46, 5.672, 14.457], [2.015, 2.566, 21.778], [3.521, 7.816, 20.143], [2.061, 4.311, 23.735], [4.809, 4.044, 17.263], [3.43, 0.814, 22.261], [8.676, 4.316, 22.276], [10.121, 0.816, 23.795], [9.79, 2.568, 21.983], [0.766, 9.562, 23.368], [2.613, 4.337, 17.855], [8.678, 0.815, 22.273], [2.061, 0.812, 23.732], [5.254, 5.791, 18.26], [0.965, 4.594, 16.557], [2.012, 6.07, 21.782], [10.119, 7.812, 23.799], [7.263, 2.57, 21.789], [1.018, 7.789, 19.848], [3.358, 0.654, 20.147], [9.418, 0.218, 14.244], [9.743, 1.082, 17.764], [7.958, 7.796, 12.595], [0.656, 8.235, 14.644], [8.377, 0.88, 20.223], [4.102, 10.309, 12.823], [9.188, 9.186, 11.772], [3.498, 7.969, 15.006], [7.597, 4.298, 19.723], [3.026, 4.107, 13.698], [9.307, 7.325, 15.499], [9.746, 6.694, 13.342], [1.784, 3.02, 15.398], [10.254, 3.204, 17.322], [8.397, 0.521, 15.997], [4.787, 7.829, 13.29], [6.798, 9.542, 15.982], [5.642, 0.208, 14.906], [1.975, 8.937, 16.23]]}, "structure_after_r2SCAN": {"cell_angstrom": [10.5, 10.5, 29.0], "elements": "O O O O Si O O Si Si Si O O Si O O O O Si Si O O O O O Si Si O Si O O O O O Si Si Si O Si Si Si Si O O O O O O Si O O O O O O O O O O Si Si Si O O Si O O Si O O O Si O O O O O Hf O O Hf O O O O Hf O O O O O O O Hf O Hf O Hf O O Hf O O Hf Hf Hf Hf O Hf Hf O O Hf O O Hf O O O O O O Hf Hf O Hf O O O O O Hf Hf Hf O O Hf O Hf O O Hf O O O O O Sn Lu Lu O O O O O O Lu Lu O O O O Lu Sn O Lu", "tags": "101101000001100010010001011001010111111110001101100101011110111010010001211112222122122111112211122211121112211212122121211121121212222212211222111111111111111111111", "positions_angstrom": [[2.452, 6.655, 10.062], [8.428, 9.501, 7.347], [1.26, 2.668, 9.49], [0.506, 0.384, 15.887], [6.46, 1.243, 5.87], [2.657, 0.3, 14.725], [7.334, 5.438, 5.588], [0.918, 10.482, 6.385], [5.293, 10.36, 8.115], [8.407, 6.592, 6.046], [3.147, 2.494, 5.954], [4.788, 8.856, 16.915], [8.765, 9.958, 10.349], [2.041, 4.934, 5.924], [6.105, 4.55, 7.837], [6.341, 0.931, 7.463], [5.835, 1.206, 11.666], [0.314, 2.493, 8.197], [7.405, 8.448, 8.042], [2.002, 9.266, 10.059], [0.814, 1.424, 7.107], [8.409, 8.034, 5.215], [5.873, 8.886, 7.654], [4.924, 5.297, 10.008], [0.693, 5.272, 6.792], [5.154, 10.187, 11.393], [5.433, 3.751, 12.034], [3.574, 0.929, 5.999], [9.287, 2.164, 8.59], [4.999, 2.706, 9.625], [3.861, 0.274, 7.474], [1.661, 7.589, 12.22], [2.281, 0.068, 5.487], [0.69, 9.114, 9.147], [2.576, 8.014, 10.926], [1.815, 1.375, 15.654], [3.906, 5.771, 12.523], [0.954, 6.302, 9.58], [8.637, 2.289, 10.082], [4.082, 0.788, 13.986], [0.612, 7.082, 13.347], [7.872, 6.982, 7.538], [10.147, 10.115, 5.436], [5.003, 0.852, 5.201], [6.225, 9.162, 12.102], [0.033, 7.674, 9.649], [0.218, 3.897, 7.456], [5.924, 2.62, 10.972], [1.742, 3.531, 11.982], [9.927, 5.966, 6.02], [1.153, 6.205, 8.019], [6.318, 6.322, 12.068], [7.592, 0.254, 5.21], [4.08, 8.416, 11.234], [3.555, 4.084, 7.964], [7.977, 0.825, 10.3], [5.142, 10.27, 9.728], [7.358, 3.207, 10.412], [0.715, 3.495, 10.805], [6.264, 4.364, 6.206], [5.157, 5.29, 11.616], [10.128, 10.228, 9.574], [0.303, 5.033, 10.311], [4.898, 4.13, 8.878], [9.797, 2.732, 11.129], [6.743, 2.852, 5.756], [3.355, 4.049, 6.339], [9.206, 4.797, 15.583], [0.94, 9.397, 7.589], [4.732, 4.597, 5.65], [8.635, 9.6, 5.738], [7.844, 8.676, 9.694], [4.288, 9.368, 21.516], [7.553, 2.002, 17.575], [5.727, 0.115, 19.046], [7.94, 8.582, 14.144], [9.692, 7.261, 18.24], [7.057, 0.622, 23.275], [1.759, 9.366, 21.31], [0.517, 2.368, 22.898], [7.056, 7.624, 23.287], [5.807, 7.965, 19.205], [7.056, 4.117, 23.282], [4.613, 4.122, 23.324], [8.071, 3.971, 17.104], [4.613, 7.616, 23.327], [4.292, 2.37, 21.511], [8.217, 7.493, 19.695], [0.227, 5.491, 18.047], [7.901, 6.107, 17.545], [2.79, 4.177, 19.77], [2.262, 9.448, 17.842], [5.762, 2.369, 22.904], [9.535, 9.368, 21.518], [4.182, 9.252, 18.781], [6.359, 3.855, 16.183], [6.504, 2.046, 19.23], [4.615, 0.621, 23.327], [7.008, 5.877, 21.326], [5.76, 9.368, 22.908], [5.963, 7.419, 15.03], [3.928, 5.077, 15.351], [4.277, 6.884, 16.214], [0.511, 5.869, 22.9], [2.453, 2.318, 18.876], [1.07, 9.717, 19.349], [0.693, 1.181, 18.854], [3.174, 7.619, 21.795], [5.756, 5.87, 22.908], [-0.359, 7.684, 16.364], [9.719, 9.411, 18.526], [8.421, 7.62, 21.809], [2.746, 1.682, 16.941], [7.006, 9.37, 21.322], [6.593, 6.101, 19.12], [4.291, 5.871, 21.508], [9.869, 4.122, 23.329], [4.03, 2.39, 14.107], [1.81, 7.622, 23.274], [7.605, 9.256, 17.181], [9.537, 5.872, 21.514], [2.078, 5.982, 18.928], [7.394, 9.388, 19.162], [4.682, 2.648, 18.509], [3.177, 4.12, 21.792], [2.494, 6.923, 17.141], [1.133, 5.885, 14.335], [1.763, 2.371, 21.31], [3.249, 7.628, 19.693], [1.81, 4.116, 23.267], [4.511, 3.81, 16.805], [3.179, 0.619, 21.793], [8.425, 4.121, 21.807], [9.87, 0.62, 23.327], [9.539, 2.372, 21.515], [0.515, 9.366, 22.899], [2.342, 4.133, 17.421], [8.427, 0.62, 21.804], [1.81, 0.617, 23.263], [4.986, 5.573, 17.852], [0.62, 4.36, 16.261], [1.761, 5.875, 21.314], [9.868, 7.617, 23.331], [7.012, 2.375, 21.32], [0.738, 7.573, 19.416], [3.081, 0.465, 19.697], [9.405, -0.508, 13.996], [9.437, 0.894, 17.443], [7.84, 7.75, 11.983], [0.354, 8.577, 14.102], [8.166, 0.703, 19.709], [3.965, 10.47, 12.555], [9.114, 9.595, 11.911], [3.292, 7.885, 14.749], [7.318, 4.096, 19.183], [2.869, 4.12, 13.623], [8.761, 6.761, 15.101], [9.555, 6.711, 12.952], [1.407, 2.854, 15.031], [9.974, 2.995, 17.127], [8.347, 0.509, 15.212], [4.692, 7.722, 13.177], [6.473, 9.352, 15.6], [5.382, 0.209, 14.762], [1.672, 8.684, 15.916]]}, "run_times": ["melt and quench of 2 cells with the learned potential PET-MAD, 64 runs (165 atoms): 3,863 to 7,156 s each on 4 vCPUs (AMD EPYC).", "r²SCAN relaxation, 128 runs (165 atoms): 141 to 1,082 s each on 16 vCPUs (AMD EPYC, Intel Xeon).", "HSE06 single point, 4 runs (165 atoms): 471 to 678 s each on 16 vCPUs (AMD EPYC)."]}